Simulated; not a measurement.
{"molecule": "RuCpMe(CO)2", "what": "The cross section and rate for the ionisation of dicarbonyl(cyclopentadienyl)(methyl)ruthenium by electrons, with its polarisability, in the gas", "formula": "C8H8O2Ru", "ligands": {"Cp": "cyclopentadienyl", "Me": "methyl", "CO": "carbonyl"}, "about": "Each species is calculated as one molecule in vacuum, in its lowest form found. Molecules are chosen to fill series, and some have never been made.", "series": ["The ions of MCpMe(CO)2, in the gas", "The ions of RuCp(CO)2X, in the gas", "The ions of RuCpMe(CO)ₙ, in the gas"], "method": {"structure": "The lowest form found of the neutral, a singlet, from starts that the learned potential OrbMol-v2 proposed. It was relaxed in ωB97X-D3(BJ), in PySCF.", "cross_section": "The binary-encounter-Bethe (BEB) model of Kim and Rudd (Phys. Rev. A 50, 3954), a formula with no fitted constant, on the binding and kinetic energies of Hartree–Fock orbitals from PySCF 2.15.1. Those are in def2-TZVP. The level with the largest share (69%) of the orbital that ωB97X-D3(BJ)'s ion lacks is moved to ωB97M-V's vertical ionisation energy, as is any that lies above that, and the others keep Hartree–Fock's energies, which are often too deep. The rates depend strongly on those levels, so they're rougher than the peak. It's the total over all the ions that a collision gives, but leaves out excitation followed by autoionisation. Orbitals of like energies are listed together. Atoms beyond Ne have that basis uncontracted, and SBKJC core potentials, after Huo and Kim (Chem. Phys. Lett. 319, 576). Ionisation from those cores is left out.", "on_G₀W₀'s_levels": "The same sum, on ωB97X-D3(BJ)'s orbitals in that basis, with their binding energies from PySCF's G₀W₀ (density-fitted, by analytic continuation), and with no level moved. Each estimates a band of the photoelectron spectrum, without spin–orbit coupling, though beyond about 20 eV a real band often breaks up into satellites. Levels that DFT puts deeper than 40 eV only keep DFT's energies, and are marked so. A level's make-up is Löwdin's, in the free atoms' orbitals.", "dipole_and_polarisability": "ωB97M-V without its VV10 term, in PySCF, with all electrons in x2c-TZVPPall and diffuse functions. The polarisability is the electronic part alone, from the dipole in small static fields."}, "checks_against_measurements": ["On 1 measured peak cross section of a transition metal's compound, BEB on Hartree–Fock's levels is off by 0.30 Å² (2.0%), but that is too few to judge. BEB on G₀W₀'s levels is off by 9.7%.", "The rates, and the cross sections away from the peak, aren't checked.", "On 23 measured first photoelectron bands of transition metals' compounds (mostly closed shells), G₀W₀ is off by a mean of 0.25 eV (2.6%) and at most 0.7 eV, which passes the limit of 5% that was set beforehand. Their deeper levels aren't checked.", "On 16 measured polarisabilities (of hydrides, halides, three metallocenes and OsO4), ωB97M-V is off by a mean of 0.31 Å³ (3.6%), which passes the limit of 6% that was set beforehand, as do its trends. It had no case like this one, so this counts as unchecked."], "doubts": ["Some of these results are doubtful; see the notes after them."], "vertical_ionisation_energy_eV": {"ωB97M-V": 8.21, "PBE0-D3(BJ)": 8.16, "r²SCAN-D4": 8.11, "B2GP-PLYP-D3(BJ)": 8.44}, "Hartree–Fock_orbitals_[binding_eV,kinetic_eV,electrons]": [[8.8, 36.2, 2, "moved to the ionisation energy"], [9.5, 42.0, 2], [10.9, 51.0, 4], [11.2, 52.7, 2], [11.5, 51.7, 2], [14.2, 30.2, 4], [14.9, 30.1, 2], [15.0, 36.4, 4], [15.6, 35.7, 2], [15.9, 34.3, 2], [16.9, 54.2, 2], [17.3, 51.1, 6], [17.9, 50.5, 4], [20.0, 26.8, 2], [20.8, 36.3, 4], [21.8, 67.4, 4], [24.2, 33.0, 2], [26.9, 41.4, 4], [32.6, 38.6, 2], [40.7, 77.2, 4], [60.5, 59.6, 6], [88.0, 37.2, 2], [307.0, 436.0, 16], [561.7, 794.4, 4]], "BEB_cross_section_Å²": {"10 eV": 0.421, "12 eV": 1.34, "15 eV": 3.19, "20 eV": 7.47, "30 eV": 14.7, "50 eV": 21.2, "70 eV": 23.0, "100 eV": 22.9, "200 eV": 18.8, "500 eV": 11.3, "1000 eV": 6.95}, "its_peak": {"eV": 82, "Å²": 23.2}, "BEB_rate_coefficient_for_Maxwellian_electrons_m³_per_s": {"kT = 2 eV": {"value": 7e-16, "with_the_methods'_highest_and_lowest_ionisation_energies": [6.5e-16, 7.3e-16]}, "kT = 3 eV": {"value": 4.9e-15, "with_the_methods'_highest_and_lowest_ionisation_energies": [4.7e-15, 5e-15]}, "kT = 5 eV": {"value": 2.9e-14, "with_the_methods'_highest_and_lowest_ionisation_energies": [2.9e-14, 2.9e-14]}, "kT = 10 eV": {"value": 1.5e-13, "with_the_methods'_highest_and_lowest_ionisation_energies": [1.5e-13, 1.5e-13]}}, "on_G₀W₀'s_levels": {"G₀W₀_levels_[binding_eV,kinetic_eV,electrons,make-up]": [[8.3, 45.2, 2, "57% C 2p, 28% Ru 4d"], [8.4, 54.4, 2, "54% Ru 4d, 31% C 2p"], [9.1, 56.2, 2, "61% Ru 4d, 24% C 2p"], [9.7, 51.7, 2, "52% Ru 4d, 33% C 2p"], [10.1, 42.7, 2, "61% C 2p, 30% Ru 4d"], [10.7, 42.9, 2, "54% C 2p, 34% Ru 4d"], [13.2, 30.6, 4, "54% C 2p, 32% H 1s"], [13.7, 36.2, 6, "76% C 2p"], [14.2, 37.9, 2, "66% C 2p, 23% H 1s"], [14.5, 34.7, 2, "69% C 2p, 23% H 1s"], [15.2, 52.7, 6, "62% O 2p, 30% C 2p"], [15.5, 49.7, 4, "43% O 2p, 35% C 2p"], [15.5, 54.4, 2, "29% O 2p, 25% C 2p"], [18.1, 27.1, 2, "53% C 2p, 28% H 1s"], [18.4, 64.3, 2, "40% O 2p, 23% C 2s"], [18.5, 46.6, 2, "35% C 2p, 25% C 2s"], [18.6, 40.8, 2, "42% C 2p, 25% C 2s"], [18.6, 54.3, 2, "26% C 2s, 25% O 2p"], [21.2, 33.9, 2, "51% C 2s, 40% H 1s"], [23.1, 42.3, 4, "55% C 2s, 29% C 2p"], [27.5, 39.2, 2, "62% C 2s, 25% C 2p"], [34.1, 78.4, 4, "57% O 2s"], [53.5, 60.0, 6, "97% Ru 4p", "DFT's"], [77.0, 37.4, 2, "93% Ru 4s", "DFT's"], [280.9, 435.4, 16, "99% C 1s", "DFT's"], [524.8, 793.7, 4, "100% O 1s", "DFT's"]], "BEB_cross_section_Å²": {"10 eV": 0.659, "12 eV": 2.06, "15 eV": 4.59, "20 eV": 10.2, "30 eV": 18.6, "50 eV": 25.6, "70 eV": 27.3, "100 eV": 26.9, "200 eV": 21.7, "500 eV": 13.0, "1000 eV": 7.93}, "its_peak": {"eV": 78, "Å²": 27.4}, "BEB_rate_coefficient_for_Maxwellian_electrons_m³_per_s": {"kT = 2 eV": 1e-15, "kT = 3 eV": 6.9e-15, "kT = 5 eV": 4e-14, "kT = 10 eV": 1.9e-13}, "agreement": "Its first level, at 8.28 eV, is within 1% of ωB97M-V's vertical ionisation energy without its spin–orbit shift. Its peak is 18% above that on Hartree–Fock's levels, and its rate at kT = 3 eV is 43% above theirs."}, "in_ωB97M-V": {"dipole_moment_D": 3.14, "mean_polarisability_Å³": 19.0}, "atoms_in_ωB97X-D3(BJ)_Å": "Ru 0.000 0.000 0.000; C -0.928 1.624 -1.244; C 0.445 1.978 -0.986; C 0.603 2.133 0.413; C -0.670 1.877 1.038; C -1.605 1.588 0.006; H -1.377 1.461 -2.223; H 1.223 2.109 -1.737; H 1.524 2.406 0.928; H -0.888 1.940 2.103; H -2.654 1.333 0.153; C -1.557 -1.406 0.325; H -2.082 -1.157 1.261; H -1.219 -2.451 0.400; H -2.279 -1.349 -0.505; C 0.934 -0.883 1.349; O 1.498 -1.411 2.197; C 0.651 -1.175 -1.292; O 1.039 -1.888 -2.102", "notes_on_the_results": {"doubts": ["In B2GP-PLYP-D3(BJ), RuCpMe(CO)2⁺ at the neutral's structure slid away from the electronic state that it started in."]}, "run_times": ["ωB97X-D3(BJ) relaxations of a neutral species, with its vibrations, and its single points in four functionals and with spin–orbit coupling, and its ions at that structure, its Hartree–Fock orbitals and its dipole in small fields, in PySCF (19 atoms): 940 s on 16 vCPUs (AMD EPYC).", "ωB97X-D3(BJ) single points of a neutral and its cation, with the neutral's Hartree–Fock orbitals and G0W0 levels, in PySCF (19 atoms): 231 s on 16 vCPUs (AMD EPYC)."]}